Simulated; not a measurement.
{"formula": "BaAg2GeTeSe3", "space_group": "P1", "property": "dielectric response", "method": {"name": "r²SCAN perturbation theory for the field, and r²SCAN+rVV10 finite displacements for the vibrations, at 0 K", "program": "dft", "known_error": "In our tests against measurements, in r²SCAN, electronic permittivities were typically 5% off (81 crystals)."}, "notes": ["The values leave out spin–orbit coupling.", "The remaining notes are on the crystal's structure and ground state.", "r²SCAN+rVV10 puts Cu's and Ag's filled d levels too high, so such a compound's gap is typically 0.6 to 1.1 eV too narrow, and can close."], "caution": "Some of these results are doubtful; see the notes after them.", "structure": {"cell": {"a": 6.522, "b": 6.582, "c": 6.675, "alpha": 112.35, "beta": 114.11, "gamma": 100.65}, "sites": [["Ag", "1a", 0, 0, 0], ["Ag", "1a", 0.379, 0.3477, 0.0063], ["Ba", "1a", 0.2007, 0.6664, 0.531], ["Ge", "1a", 0.6655, 0.1412, 0.4871], ["Te", "1a", 0.0247, 0.5168, 0.9044], ["Se", "1a", 0.3093, 0.1692, 0.486], ["Se", "1a", 0.6575, 0.1313, 0.1251], ["Se", "1a", 0.7137, 0.8003, 0.5051]], "relaxed_in": "r²SCAN+rVV10", "starting_structure": "a calculated one from the Open Quantum Materials Database"}, "values": {"static_permittivity": null, "electronic_permittivity": null, "ionic_permittivity": null, "refractive_index": null, "principal_refractive_indices": null, "birefringence": null, "reflectance_below_the_gap": null, "electronic_polarisability_Å3_per_formula_unit": null, "static_permittivity_tensor": null, "electronic_permittivity_tensor": null, "born_charges_e": null, "infrared_active_frequencies_cm-1": null, "permittivity_that_each_adds": null, "other_optical_frequencies_cm-1": null, "highest_polar_longitudinal_frequency_cm-1": null}, "ground_state": {"method": "r²SCAN+rVV10", "program": "dft", "energy_above_hull_meV_per_atom": 25, "magnetic_order": "none"}, "notes_on_the_results": {"notes": ["The numbers that follow are only as calculated, and are too unsure to count as results. In r²SCAN+rVV10 the least direct gap is only 0.17 eV, under our limit of 0.3 eV, below which the response to a field may not be converged.", "Electronic permittivity ε∞, with the ions held: principal values of 7.07, 7.91 and 8.71, with a mean of 7.90. Well below the gap and above the vibrations, the mean gives a refractive index of 2.810, and the birefringence is 0.293. The least direct gap is only 0.17 eV in r²SCAN+rVV10, whose gaps are usually too narrow, so the electronic permittivity and the figures that grow with it may be too large. In our tests r²SCAN's ε∞ was 7% above measurement in GaAs, but 29% in Cu₂O, whose band edge has d states.", "Born charges in e, as means over directions, with their range over an element's sites: Ag +1.03 to +1.24, Ba +2.81, Ge +2.61, Te −1.64, Se −2.08 to −1.96.", "Static permittivity, with the ions free and the cell held: principal values of 11.4, 13.3 and 18.0, with a mean of 14.2. Of the 6.35 that the ions add to the mean permittivity, 1.03 comes from the vibration at 63 cm⁻¹ (kinetic energy 65% Ag, 11% Se and 11% Ba) and 0.75 from that at 29 cm⁻¹ (61% Ag, 17% Ba and 12% Te). The polar vibrations' mean frequency, weighted by what each adds and taken over inverse squares, is 52 cm⁻¹.", "Optical vibrations at Γ, without the longitudinal shift, run from 29 to 275 cm⁻¹, and number 21. The lowest optical vibration's kinetic energy is 61% Ag, 17% Ba and 12% Te, and the highest one's 58% Ge and 42% Se. With the field that a long polar wave brings, the highest frequency in any direction is 285 cm⁻¹."]}, "run_times": {"this_property": ["r²SCAN+rVV10 finite-difference Γ-point phonons with their ground state (8 atoms, 180 k-points): 5.8 min on 16 vCPUs (Intel Xeon).", "r²SCAN DFPT permittivity and Born charges with their ground state (8 atoms, 180 k-points, further k-points of its own for the field's response): 4.5 min on 16 vCPUs (Intel Xeon).", "Together these used 2.7 vCPU-hours."]}}